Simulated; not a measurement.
{"formula": "LiCa2C3H", "space_group": "P4/mbm", "property": "point defect", "of": {"defect": "Ca vacancy"}, "method": {"name": "HSE06 supercell at one k-point, with the atoms held where r²SCAN left them after a search in PBEsol, and corrected for its size", "program": "VASP 6.6.1, with our DFT code for the band gap and the permittivities, and pydefect 0.10.1 for the correction"}, "notes": ["Charges from +2 to −2 were calculated, in a supercell of 56 atoms whose images lie 9.6 Å apart. There, at one mean-value k-point, away from Γ, VASP relaxed eight defect structures with PBEsol, and then, with r²SCAN, the best at each charge that the defect held. A relaxation stops, often at its first step in the second functional, once it is predicted to gain under 4 meV more in the first or 8 meV in the second, and that gain is counted. One that runs out of steps may have up to 50 meV left. The size correction (after Kumagai and Oba) uses a static permittivity of 13 to 45 by axis.", "VASP then ran HSE06 on one of the defect's structures and on the perfect cell, with the atoms held. Those are the states that were stable in r²SCAN or might become so, and the hybrid hasn't tested any other charge. The valence-band top is the perfect cell's highest level, moved by r²SCAN's step from its k-point to the true top, and the gap of 2.0 eV is HSE06's by our DFT code.", "The remaining notes are on the crystal's structure and ground state.", "The gap in r²SCAN is typically 20 to 30% too narrow, by our tests."], "caution": "Some of these results are doubtful; see the notes after them.", "structure": {"cell": {"a": 6.792, "c": 3.75}, "sites": [["Li", "2a", 0, 0, 0], ["Ca", "4h", 0.1815, 0.6815, 0.5], ["C", "2d", 0, 0.5, 0], ["C", "4g", 0.3624, 0.8624, 0], ["H", "2b", 0, 0, 0.5]], "relaxed_in": "r²SCAN", "starting_structure": "a measured one from the Crystallography Open Database"}, "values": {"host_band_gap_eV": 2.0, "stable_charges": null, "transition_levels": [{"charges": "0/-1", "above_valence_band_eV": null, "below_conduction_band_eV": null}, {"charges": "-1/-2", "above_valence_band_eV": null, "below_conduction_band_eV": null}]}, "ground_state": {"method": "r²SCAN", "program": "our DFT code", "energy_above_hull_meV_per_atom": 0, "magnetic_order": "none"}, "notes_on_the_results": {"notes": ["As the Fermi level rises through the gap, the defect's charge seems to go from 0 to −1, then −2. (0/−1) isn't settled: at a charge of 0, a further hole may well be held like the one before it, but this method can't show by how much. (−1/−2) isn't settled: at a charge of −1, its hole might trap itself in so polar a crystal, and no distortion that would trap it was calculated. It isn't known whether the defect can turn positive.", "Counting from the valence-band top, the study from r²SCAN's energies, in the same gap, has (0/−1) not settled; (−1/−2) not settled. Not all of that study's levels are settled.", "At a charge of −2, its 2 nearest H (at first 2.49 Å away) move about 0.1 Å outwards, and its 8 nearest C (at first 2.56 to 2.88 Å away) move about 0.1 Å outwards."], "on_the_method": {"known_error": "This sort of defect wasn't checked systematically, but donors' levels deeper than 0.1 eV were 0.3 eV from measured ones on average, and anion vacancies' 0.5 eV."}}, "run_times": {"this_property": ["Our DFT code, r²SCAN single point (14 atoms, 48 k-points): 9 s on 4 vCPUs (Intel Xeon).", "Our DFT code, HSE06 single point with band energies (14 atoms, 54 k-points, bands at 4 k-points): 40 s on 16 vCPUs (Intel Xeon).", "Our DFT code, r²SCAN single point with band energies (14 atoms, 108 k-points, bands at 4 k-points): 13 s on 4 vCPUs (Intel Xeon).", "Our DFT code, r²SCAN DFPT Γ-point phonons, permittivity and Born charges with their ground state (14 atoms, 80 k-points, further k-points of its own for the field's response): 19 s on 16 vCPUs (AMD EPYC).", "Our DFT code, r²SCAN DFPT Γ-point phonons with their ground state (14 atoms, 350 k-points): 35 s on 16 vCPUs (AMD EPYC).", "pydefect, finite-size charge corrections, 8 runs: 2 to 3 s each on 4 vCPUs, summing to 18 s.", "Its runs, timed or not, include those on the perfect crystal, and the semilocal search for the defect's structures."]}}